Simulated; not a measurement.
{"formula": "C30H40N2O2S4", "space_group": "P-1", "property": "refractive index and optical absorption", "method": {"name": "r²SCAN+rVV10 by independent particles, moved to HSE06's gap, without excitons, local fields, phonons or spin–orbit coupling", "program": "dft", "known_error": "In our tests on three crystals of molecules or rare-gas atoms the refractive index was 6 to 9% too high, partly because their relaxed cells are denser than the measured ones."}, "notes": ["Local fields, which are strong in a molecule or a molecular ion, would lower the index most along its bonds, and can halve the birefringence, though they hardly changed a carbonate's.", "The onsets rest on HSE06's gap, which is too narrow in such crystals, and leave out excitons, which lower a real edge and so take back much of that error, or reverse it. In our two tests, that gap lay 0.3 and 0.4 eV above the measured edge of absorption.", "Coordinates of k are in the reciprocal axes of the conventional cell."], "caution": "The crystal's structure or ground state is in some doubt; see the notes after the results.", "structure": {"cell": {"a": 8.407, "b": 9.061, "c": 10.213, "alpha": 87.89, "beta": 108.64, "gamma": 108.88}, "sites": [["C", "2i", 0.0232, 0.1842, 0.0694], ["C", "2i", 0.067, 0.0737, 0.0079], ["C", "2i", 0.125, 0.3447, 0.1052], ["C", "2i", 0.1265, 0.8015, 0.3148], ["C", "2i", 0.1509, 0.9627, 0.3717], ["C", "2i", 0.1984, 0.0555, 0.9548], ["C", "2i", 0.2494, 0.8566, 0.7189], ["C", "2i", 0.2528, 0.8313, 0.8679], ["C", "2i", 0.2602, 0.6275, 0.1881], ["C", "2i", 0.2778, 0.422, 0.0714], ["C", "2i", 0.2798, 0.5972, 0.6615], ["C", "2i", 0.2833, 0.341, 0.5743], ["C", "2i", 0.3529, 0.5803, 0.1168], ["C", "2i", 0.3621, 0.7753, 0.6784], ["C", "2i", 0.3669, 0.5183, 0.5893], ["H", "2i", 0.0059, 0.7593, 0.225], ["H", "2i", 0.0363, 0.9579, 0.4023], ["H", "2i", 0.1197, 0.7165, 0.3935], ["H", "2i", 0.1119, 0.812, 0.6487], ["H", "2i", 0.1375, 0.5651, 0.6015], ["H", "2i", 0.1424, 0.3066, 0.5119], ["H", "2i", 0.1617, 0.0476, 0.2937], ["H", "2i", 0.2192, 0.708, 0.8876], ["H", "2i", 0.2701, 0.0043, 0.4624], ["H", "2i", 0.2861, 0.5496, 0.7627], ["H", "2i", 0.298, 0.9825, 0.7089], ["H", "2i", 0.2921, 0.293, 0.6753], ["H", "2i", 0.3301, 0.3608, 0.015], ["H", "2i", 0.3481, 0.2857, 0.5235], ["H", "2i", 0.3565, 0.563, 0.4868], ["H", "2i", 0.3875, 0.8886, 0.938], ["H", "2i", 0.3819, 0.8174, 0.5809], ["H", "2i", 0.4696, 0.6604, 0.0986], ["H", "2i", 0.4952, 0.8089, 0.7562], ["H", "2i", 0.5093, 0.5516, 0.647], ["O", "2i", 0.3383, 0.1461, 0.9441], ["N", "2i", 0.1359, 0.8948, 0.9086], ["S", "2i", 0.0797, 0.4744, 0.1982], ["S", "2i", 0.3158, 0.8146, 0.2598]], "relaxed_in": "r²SCAN+rVV10", "starting_structure": "a measured one from the Crystallography Open Database"}, "values": {"refractive_index_at_long_wavelengths": 2.04, "electronic_permittivity": 4.34, "refractive_index_at_589_nm": 1.22, "refractive_index_at_589_nm_by_polarisation": {"at 24° from b": 0.0, "at 42° from c": 1.6, "at 28° from a": 2.05}, "birefringence_at_long_wavelengths": 0.998, "birefringence_at_589_nm": 2.052, "abbe_number": null, "onset_of_direct_absorption_at_1_per_μm_eV": 1.58, "onset_above_band_gap_eV": 0.01, "onset_of_direct_absorption_at_10_per_μm_eV": 1.6, "direct_absorption_at_589_nm_per_μm": 0, "efficiency_of_an_ideal_solar_cell_0.5_μm_thick_by_direct_absorption_percent": 20.8}, "ground_state": {"method": "r²SCAN+rVV10", "program": "dft", "energy_above_hull_meV_per_atom": 129, "magnetic_order": "none"}, "notes_on_the_results": {"notes": ["Every transition is moved up by 0.42 eV, which makes the least direct gap 1.58 eV, as in HSE06. That is also its band gap.", "The transition across r²SCAN+rVV10's least direct gap, at the zone-boundary point k = (0.5, −0.5, 0), is allowed: its Kane energy 2|p|²/m is 1.02 eV, as a mean over polarisations.", "Some polarisation reaches 1 per μm at 1.58 eV, but from 2.06 to 2.53 eV none does, and only at 5.20 eV do they all. The first polarisation lies at 18° from b and the last at 46° from c, 79° apart. In between, the strongest absorption falls back to 0.00 per μm, at 2.16 eV.", "Up to 9 eV, the mean ε₂, smoothed by 0.1 eV, has 8 peaks, of which the lowest in energy and the most prominent are 7.0 at 1.7 eV, 2.3 at 3.1 eV, 1.4 at 3.9 eV and 1.5 at 5.1 eV.", "Light of 589 nm lies above the direct gap, so the index there is the real part of a complex one, which we haven't tested and which can change fast with the wavelength. The mean index doesn't rise from 656 nm to 486, where it is 2.13 and 1.70, so it has no Abbe number.", "The mean indices, the absorption, its onsets and the efficiency are from n and k averaged over the three principal polarisations, whose permittivities are the eigenvalues of the complex tensor. The electronic permittivity is the mean of those eigenvalues in the static limit, and so needn't be the mean index squared. At 589 nm the three polarisations have indices of 0.00, 1.60 and 2.05, and coefficients 4πk/λ of 50, under 0.01 and under 0.01 per μm. The onsets that are given for single polarisations are for linear ones, which needn't be these. Where the polarisations differ much, a real film or powder can be far from their mean, depending on its grains' size and orientation. For the first polarisation, ε₁ is negative, with next to no ε₂, so no transition absorbs that light and it is reflected. The index, which is the real part of a complex one, is then nearly zero. The coefficient only says how fast the light dies away inside the crystal, and counts as zero in the mean. Strong transitions at lower photon energies push at least one polarisation's ε₁ near or below zero there. Local fields and those transitions' lifetimes would move and weaken that resonance, so the values at this wavelength are only rough.", "Sunlight (AM1.5G) offers 26.3 mA/cm² above the band gap of 1.58 eV, of which a film 500 nm thick on a mirror, with no reflection at its front, absorbs 17.8. With only the radiative loss of a perfect absorber with that gap, a film's efficiency would be 20.8%.", "At photon energies where a polarisation has a negative ε₁ and an ε₂ under 0.05, it reflects light and hardly absorbs it, so its k counts as zero in the absorption, the onsets and the efficiency. That holds for a uniform film, and for these smeared lines, which have no far tails. Lines with tails could absorb much of that light, and so could a film of very fine grains, unless all three ε₁ are negative. Counting that k would raise the efficiency from 20.8 to 27.3%.", "The remaining notes are on the crystal's structure and ground state.", "Its volume ends 7% smaller than in the measured structure from which it began. The calculation leaves out thermal and zero-point expansion.", "In our tests on crystals of molecules, so narrow a gap in r²SCAN+rVV10 was typically 25 to 40% narrower than HSE06's, which may itself be too narrow."]}, "run_times": {"this_property": ["HSE06 single point with band energies (78 atoms, 18 k-points, bands at 10 k-points): 35 s on 32 vCPUs (AMD EPYC).", "r²SCAN+rVV10 single point with independent-particle optics (78 atoms, 36 k-points, 280 bands, k·p interpolation between the k-points): 97 s on 16 vCPUs (Intel Xeon).", "r²SCAN+rVV10 single point with independent-particle optics (78 atoms, 36 k-points, 1 k-point for the optics, 92 empty bands): 68 s on 16 vCPUs (Intel Xeon).", "Together these used 63 vCPU-minutes."]}}